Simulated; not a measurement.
{"formula": "FeRhPd", "space_group": "I4mm", "property": "orbital make-up of the electronic states", "method": {"name": "r²SCAN, with Löwdin's projections of the states", "program": "our DFT code", "known_error": "In our tests on 61 crystals, our DFT code and VASP agreed within 0.05 eV on a centre and 1 point on a share nine times in ten, but another choice of orbitals often changes a share by 10 to 60% of itself, and typically moves a centre by 0.1 eV, or by 0.3 for an early metal's d and 0.7 for a metal's p."}, "notes": ["Our DFT code projects the states on free atoms' orbitals, made orthogonal by Löwdin's method, and our own script averages over energy, so counts and shares are approximate.", "A shell's centre is the mean energy of the middle 80% of its filled states, over all its element's atoms, and its marks are the means around their 10% and 90% points. Its count includes its share of the bonds, so a formally empty shell has one too.", "Energies are from the Fermi level, and states are counted down to −12 eV. A shell may have gaps between its marks, so its centre is a mean and needn't be a level. Weight in a distant band can pull a mark far out, and the centre too.", "Densities of states are of both spins, and are converged to about 5%, except beside narrow peaks and in dips. Those at the Fermi level are averaged over about 0.1 eV, so beside a steep edge they take in its tail.", "The rest of the states lies in shells that aren't named, such as most elements' outer s, or in no orbital, as between the atoms. Most metals' empty p shells aren't projected on, so their neighbours' counts and shares take in part of that weight.", "The remaining notes are on the crystal's structure and ground state.", "r²SCAN puts the magnetic metals Cr, Fe and Co too low in energy beside many of their compounds, so one that has been made can seem unstable, most of all where that element is among its competing phases.", "r²SCAN can give a metal moments that are too large, or that the real one lacks, and can choose the wrong order."], "caution": "The crystal's structure or ground state is in some doubt; see the notes after the results.", "structure": {"cell": {"a": 2.811, "c": 10.613}, "sites": [["Fe", "2a", 0, 0, 0], ["Rh", "2a", 0, 0, 0.3518], ["Pd", "2a", 0, 0, 0.6636]], "relaxed_in": "r²SCAN", "starting_structure": "a calculated one from the Alexandria database"}, "values": {"filled_shells": {"Fe 3d": {"electrons_per_atom": 6.4, "centre_eV": -3.6, "lower_mark_eV": -5.4, "upper_mark_eV": -1.0}, "Rh 4d": {"electrons_per_atom": 8.4, "centre_eV": -2.45, "lower_mark_eV": -4.9, "upper_mark_eV": -0.6}, "Pd 4d": {"electrons_per_atom": 9.3, "centre_eV": -3.05, "lower_mark_eV": -5.0, "upper_mark_eV": -1.0}}, "states_at_the_fermi_level_per_eV_per_atom": 0.57, "mean_states_per_eV_per_atom_in_ranges_from_the_fermi_level": {"−1.5 to 0 eV": 1.24, "−0.3 to 0 eV": 0.74, "0 to 0.3 eV": 0.5, "0 to 1.5 eV": 0.75}, "shares_at_the_fermi_level_percent": {"Rh 4d": 37, "Fe 3d": 27, "Pd 4d": 17, "the rest": 19}, "states_at_the_fermi_level_per_eV_per_atom_of_its_element": {"Fe 3d": 0.45, "Rh 4d": 0.63, "Pd 4d": 0.3}}, "ground_state": {"method": "r²SCAN", "program": "our DFT code", "energy_above_hull_meV_per_atom": 79, "magnetic_order": "ferromagnetic"}, "notes_on_the_results": {"notes": ["Within 1.5 eV of the Fermi level the density of states, per eV and atom and averaged over about 0.1 eV, is highest (1.81) at −0.90 eV. It stays above half of that from −1.23 to −0.28 eV. Within 1.5 eV of the Fermi level it is lowest (0.50) at +0.20 eV.", "The remaining notes are on the crystal's structure and ground state.", "The ground state leaves out spin–orbit coupling, which is strong on Rh, and can change or remove the moments, and with them the order and any gap."]}, "run_times": {"this_property": ["Our DFT code, r²SCAN single point with density of states (3 atoms, 13×13×13 k-mesh, 24×24×24 k-mesh for the density of states, spin-polarised): 28 s on 16 vCPUs (Intel Xeon)."]}}